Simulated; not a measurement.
{"material": "amorphous Zr₀.₆Y₀.₄O₁.₈ on monolayer MoS₂", "family": "amorphous insulators on monolayer channels", "design": {"channel": "MoS2", "host": "Zr", "guest": "Y", "share": 0.4, "nitrogen": 0}, "what": "one cell of amorphous Zr₀.₆Y₀.₄O₁.₈", "formula": "Y14Zr21O63", "method": "Quenched from the melt with the learned potential PET-MAD, which also gave the vibrations, and relaxed with its cell in r²SCAN (our DFT code). The gap with vibrations is from one snapshot, so its difference from the gap at rest is noisy. A gap is at Γ. It passes over one filled level for every 20 anions, and up to as many empty ones that are spread over fewer than ten atoms. The optical permittivity is from r²SCAN in VASP.", "check_against_measurements": {"summary": "This method failed its check, against 20 barriers for holes by photoemission on MoS₂ and WS₂ of one or more layers. A change of insulator was 1.31 eV off (root mean square), where 0.5 was allowed and predicting no change gives 1.28. The values were 1.0 eV off, and the worst, one each of TiO₂ and ZnO, 2.5 eV. Three changes of channel on silica were 0.95 eV off, against 0.57. Six conduction edges by internal photoemission were from 0.4 eV too low to 1.4 eV too high. These figures are from before hydrogen was tethered to the anions in the melt. The channel's gap, which the barrier for electrons subtracts, is unchecked, as are the density, the permittivity and the bonds.", "properties": {}}, "caveats": ["By our own rule, a cell is partly crystallised if its cations' strongest Bragg peak is over half a perfect crystal's. Glassy ones have 0.15 to 0.4 of it, and some lie between.", "The hybrid's gaps of these glasses can miss those of real films by about 2 eV either way. Silica's is 9.9 eV against a measured 8.9 (Afanas'ev and Stesmans, 2000)."], "quench_ps": 14.1, "partly_crystallised": false, "density_g_cm3": 5.1, "optical_permittivity_zz": 4.217, "gap_ev": {"r2scan": 4.285, "hse06": 5.34, "dielectric_dependent_pbe0": 5.978, "dielectric_dependent_pbe0_with_vibrations": 5.785}, "cations": {"Y": {"anions_around": 6.857, "median_bond_angstrom": 2.308}, "Zr": {"anions_around": 6.095, "median_bond_angstrom": 2.107}}, "largest_force_left_ev_angstrom": 0.028, "structure_from_learned_potential": {"lattice_angstrom": [[11.059, 0.0, 0.0], [0.0, 11.059, 0.0], [0.0, 0.0, 11.059]], "sites_fractional": [["O", 0.0197, 0.387, 0.3857], ["Y", 0.1923, 0.2827, 0.5387], ["Y", 0.7754, 0.8129, 0.4365], ["O", 0.3329, 0.6563, 0.4782], ["Zr", 0.694, 0.1045, 0.41], ["Zr", 0.9899, 0.0724, 0.5929], ["O", 0.9988, 0.0469, 0.2531], ["O", 0.259, 0.7185, 0.0173], ["Zr", 0.6436, 0.4574, 0.9463], ["O", 0.3654, 0.1732, 0.5382], ["O", 0.3406, 0.3608, 0.6853], ["O", 0.0939, 0.9271, 0.666], ["O", 0.46, 0.1094, 0.7497], ["O", 0.6077, 0.7131, 0.4724], ["Zr", 0.0464, 0.217, 0.2655], ["Zr", 0.161, 0.1727, 0.8858], ["O", 0.6099, 0.3549, 0.1028], ["O", 0.297, 0.9379, 0.4514], ["O", 0.8269, 0.682, 0.577], ["Y", 0.9348, 0.9697, 0.8824], ["O", 0.6628, 0.7729, 0.151], ["Zr", 0.5082, 0.2791, 0.6386], ["O", 0.1663, 0.1486, 0.7061], ["O", 0.3369, 0.1837, 0.97], ["O", 0.9656, 0.7819, 0.0123], ["O", 0.7807, 0.3215, 0.9395], ["O", 0.7758, 0.4282, 0.6036], ["O", 0.5217, 0.0101, 0.3551], ["O", 0.3402, 0.4245, 0.0938], ["Zr", 0.9881, 0.7743, 0.6346], ["O", 0.8265, 0.0165, 0.0322], ["Zr", 0.5615, 0.9157, 0.1872], ["O", 0.9121, 0.2924, 0.1577], ["Zr", 0.7272, 0.6124, 0.2106], ["O", 0.1606, 0.3685, 0.8834], ["O", 0.9366, 0.4487, 0.8296], ["O", 0.6029, 0.9335, 0.8501], ["Zr", 0.3659, 0.101, 0.3687], ["Y", 0.8838, 0.6437, 0.8853], ["O", 0.1177, 0.0116, 0.9541], ["O", 0.1271, 0.252, 0.0959], ["Zr", 0.6133, 0.006, 0.6887], ["Y", 0.1101, 0.9168, 0.3799], ["O", 0.8574, 0.1821, 0.4795], ["Zr", 0.3709, 0.5457, 0.6241], ["Zr", 0.0947, 0.4665, 0.7403], ["O", 0.207, 0.5963, 0.228], ["Y", 0.8355, 0.282, 0.7487], ["O", 0.2877, 0.0572, 0.2075], ["O", 0.4383, 0.7949, 0.2716], ["Zr", 0.6684, 0.5887, 0.6253], ["Zr", 0.3086, 0.2602, 0.1465], ["O", 0.0112, 0.3217, 0.6353], ["O", 0.7534, 0.4637, 0.3389], ["O", 0.1868, 0.4854, 0.5714], ["O", 0.1099, 0.1166, 0.4556], ["Zr", 0.4707, 0.0341, 0.927], ["Y", 0.4154, 0.736, 0.8657], ["O", 0.488, 0.5764, 0.9713], ["Zr", 0.4442, 0.7983, 0.4556], ["O", 0.5527, 0.5419, 0.2503], ["O", 0.9369, 0.9244, 0.4964], ["Zr", 0.5907, 0.36, 0.2866], ["O", 0.5426, 0.3648, 0.8222], ["Y", 0.8921, 0.8957, 0.1672], ["O", 0.0459, 0.6408, 0.7443], ["Zr", 0.853, 0.3645, 0.4548], ["Y", 0.2436, 0.9215, 0.0697], ["O", 0.4476, 0.2445, 0.2685], ["Y", 0.361, 0.4185, 0.893], ["Y", 0.3966, 0.6163, 0.1563], ["Y", 0.7415, 0.1881, 0.0859], ["O", 0.872, 0.0804, 0.7267], ["O", 0.5698, 0.0738, 0.0794], ["O", 0.076, 0.7356, 0.4711], ["O", 0.4749, 0.9091, 0.6083], ["Y", 0.3003, 0.9998, 0.6586], ["O", 0.497, 0.6646, 0.6928], ["O", 0.5895, 0.2524, 0.4622], ["Zr", 0.1044, 0.6766, 0.0978], ["O", 0.9829, 0.2056, 0.8932], ["O", 0.8784, 0.8151, 0.7766], ["O", 0.7208, 0.2265, 0.2764], ["O", 0.7026, 0.9702, 0.5359], ["Y", 0.1368, 0.5709, 0.4039], ["O", 0.2917, 0.5774, 0.7896], ["O", 0.4443, 0.8805, 0.0416], ["O", 0.8618, 0.7158, 0.2795], ["O", 0.7688, 0.5621, 0.0456], ["O", 0.736, 0.964, 0.2853], ["O", 0.6625, 0.186, 0.682], ["O", 0.2246, 0.2663, 0.3202], ["Zr", 0.978, 0.3587, 0.0012], ["O", 0.018, 0.5347, 0.0335], ["O", 0.5293, 0.4606, 0.5738], ["O", 0.332, 0.9264, 0.8487], ["O", 0.1082, 0.8355, 0.1985], ["O", 0.7076, 0.5747, 0.8038]]}, "structure_after_r2scan": {"lattice_angstrom": [[11.273, -0.053, -0.321], [-0.053, 10.729, 0.086], [-0.321, 0.086, 11.231]], "sites_fractional": [["O", 0.033, 0.3867, 0.3874], ["Y", 0.1869, 0.2855, 0.5362], ["Y", 0.7638, 0.8018, 0.4316], ["O", 0.3287, 0.6638, 0.4793], ["Zr", 0.6955, 0.0928, 0.4137], ["Zr", 0.9827, 0.0731, 0.5914], ["O", 0.0073, 0.0416, 0.2511], ["O", 0.2568, 0.7172, 0.024], ["Zr", 0.6495, 0.4677, 0.9406], ["O", 0.3536, 0.1773, 0.542], ["O", 0.3439, 0.3602, 0.688], ["O", 0.1041, 0.9228, 0.6289], ["O", 0.4591, 0.1101, 0.7471], ["O", 0.5956, 0.7145, 0.4796], ["Zr", 0.049, 0.2199, 0.271], ["Zr", 0.1641, 0.1697, 0.8776], ["O", 0.636, 0.384, 0.1131], ["O", 0.2953, 0.9526, 0.4381], ["O", 0.8225, 0.6764, 0.5781], ["Y", 0.9391, 0.976, 0.896], ["O", 0.6403, 0.7649, 0.1587], ["Zr", 0.5044, 0.275, 0.6441], ["O", 0.1573, 0.1488, 0.7], ["O", 0.3359, 0.1866, 0.964], ["O", 0.969, 0.7884, 0.0191], ["O", 0.7846, 0.3224, 0.9407], ["O", 0.7649, 0.4225, 0.6036], ["O", 0.5246, 0.99, 0.3586], ["O", 0.3474, 0.4212, 0.0838], ["Zr", 0.9819, 0.7734, 0.6304], ["O", 0.828, 0.0197, 0.0352], ["Zr", 0.5519, 0.9178, 0.1849], ["O", 0.9127, 0.2899, 0.1589], ["Zr", 0.7249, 0.6034, 0.1999], ["O", 0.1686, 0.3667, 0.8775], ["O", 0.9443, 0.4469, 0.8293], ["O", 0.5837, 0.9162, 0.8456], ["Zr", 0.3942, 0.1218, 0.3771], ["Y", 0.8923, 0.6459, 0.8846], ["O", 0.1286, 0.0086, 0.9614], ["O", 0.1258, 0.2574, 0.1016], ["Zr", 0.6071, 0.9968, 0.6889], ["Y", 0.1046, 0.9171, 0.3951], ["O", 0.8463, 0.1916, 0.4855], ["Zr", 0.3707, 0.5478, 0.6268], ["Zr", 0.0976, 0.4718, 0.7403], ["O", 0.215, 0.5795, 0.2271], ["Y", 0.8319, 0.2832, 0.752], ["O", 0.3364, 0.0653, 0.1982], ["O", 0.42, 0.7963, 0.2601], ["Zr", 0.662, 0.5855, 0.6246], ["Zr", 0.3042, 0.2561, 0.1449], ["O", 0.0014, 0.3386, 0.6273], ["O", 0.7631, 0.4617, 0.3469], ["O", 0.1863, 0.4903, 0.5745], ["O", 0.0823, 0.1315, 0.4544], ["Zr", 0.4637, 0.0346, 0.9203], ["Y", 0.4205, 0.7411, 0.8622], ["O", 0.4953, 0.5767, 0.9698], ["Zr", 0.439, 0.8091, 0.4427], ["O", 0.5557, 0.5469, 0.2597], ["O", 0.9201, 0.9252, 0.4927], ["Zr", 0.5984, 0.3651, 0.2893], ["O", 0.5457, 0.3634, 0.8244], ["Y", 0.8921, 0.8919, 0.1717], ["O", 0.0496, 0.6469, 0.7477], ["Zr", 0.8723, 0.376, 0.4733], ["Y", 0.2503, 0.9194, 0.0934], ["O", 0.4441, 0.2738, 0.2696], ["Y", 0.3681, 0.4141, 0.8915], ["Y", 0.3997, 0.6115, 0.1517], ["Y", 0.7407, 0.191, 0.0909], ["O", 0.8814, 0.0828, 0.7265], ["O", 0.5725, 0.0747, 0.0697], ["O", 0.0584, 0.7275, 0.4701], ["O", 0.4669, 0.9112, 0.6017], ["Y", 0.2971, 0.0003, 0.6488], ["O", 0.5019, 0.6586, 0.7], ["O", 0.5617, 0.2104, 0.4641], ["Zr", 0.1111, 0.6726, 0.1033], ["O", 0.9892, 0.2009, 0.8938], ["O", 0.8915, 0.8237, 0.7741], ["O", 0.7055, 0.216, 0.2772], ["O", 0.6988, 0.959, 0.5454], ["Y", 0.1472, 0.5785, 0.4017], ["O", 0.2955, 0.5811, 0.7864], ["O", 0.4371, 0.8811, 0.0352], ["O", 0.8502, 0.7132, 0.2768], ["O", 0.7733, 0.5824, 0.035], ["O", 0.7336, 0.9599, 0.286], ["O", 0.6603, 0.1817, 0.692], ["O", 0.2311, 0.2457, 0.3213], ["Zr", 0.9791, 0.3526, 0.0028], ["O", 0.0182, 0.5328, 0.0328], ["O", 0.522, 0.4562, 0.5695], ["O", 0.3289, 0.9272, 0.8334], ["O", 0.1174, 0.8245, 0.2168], ["O", 0.7158, 0.574, 0.8004]]}, "run_times": ["r²SCAN and HSE06 on the channel in our DFT code, 2 runs (3 to 12 atoms): 8 to 30 s each on 16 vCPUs (AMD EPYC, Intel Xeon).", "melt, quench and vibrations of the glass with PET-MAD, 6 runs (98 atoms): 1,517 to 1,562 s each on 4 vCPUs (AMD EPYC).", "r²SCAN relaxation of the glass in our DFT code, 6 runs (98 atoms): 111 to 409 s each on 16 vCPUs (AMD EPYC).", "levels of the glass in our DFT code, once with HSE06 and twice with dielectric-dependent PBE0, 6 runs (98 atoms): 197 to 481 s each on 16 vCPUs (AMD EPYC, Intel Xeon).", "melt and quench of the film with PET-MAD, 16 runs (124 atoms): 1,610 to 2,078 s each on 4 vCPUs (AMD EPYC).", "relaxation of the sheet on the film with PET-MAD and D3, 16 runs (160 atoms): 314 to 682 s each on 4 vCPUs (AMD EPYC, Intel Xeon).", "r²SCAN+rVV10 relaxation of the stack in our DFT code, 16 runs (160 atoms): 63 to 151 s each on 16 vCPUs (AMD EPYC, Intel Xeon)."]}